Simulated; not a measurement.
{"formula": "NH4CsCl2", "space_group": "I4_1/amd", "property": "refractive index and optical absorption", "method": {"name": "r²SCAN by independent particles, moved to HSE06's gap, without excitons, local fields, phonons or spin–orbit coupling", "program": "dft", "known_error": "In our tests on 54 crystals with direct gaps over 1.2 eV, it missed the refractive index measured below the gap by 3% on average, while Abbe numbers were about a quarter too high, and absorption near the edge was often only half the measured."}, "notes": ["The onsets rest on HSE06's gap, which is too narrow in such halides, and leave out excitons, which lower a real edge and so take back part of that error. In our tests on five, that gap lay from 1.5 eV under the measured edge of absorption to 0.3 above it.", "The remaining notes are on the crystal's structure and ground state.", "The gap in r²SCAN is typically 20 to 30% too narrow, by our tests."], "caution": "Some of these results are doubtful; see the notes after them.", "values": {"refractive_index_at_long_wavelengths": 1.55, "electronic_permittivity": 2.41, "refractive_index_at_589_nm": 1.57, "refractive_index_at_589_nm_by_polarisation": {"across c": 1.58, "along c": 1.56}, "birefringence_at_long_wavelengths": 0.016, "birefringence_at_589_nm": 0.017, "abbe_number": 46, "onset_of_direct_absorption_at_1_per_μm_eV": 5.96, "onset_above_band_gap_eV": 0.13, "onset_of_direct_absorption_at_10_per_μm_eV": 6.71, "direct_absorption_at_589_nm_per_μm": 0, "efficiency_of_an_ideal_solar_cell_0.5_μm_thick_by_direct_absorption_percent": 0.0}, "structure": {"origin_choice": 2, "cell": {"a": 6.744, "c": 13.73}, "sites": [["Cs", "4a", 0, 0.75, 0.125], ["N", "4b", 0, 0.25, 0.375], ["H", "16h", 0, 0.1255, 0.4176], ["Cl", "8e", 0, 0.25, 0.141]], "relaxed_in": "r²SCAN", "starting_structure": "a calculated one from the Alexandria database"}, "ground_state": {"method": "r²SCAN", "program": "dft", "energy_above_hull_meV_per_atom": 36, "magnetic_order": "none"}, "notes_on_the_results": {"notes": ["Every transition is moved up by 0.77 eV, which makes the least direct gap 5.83 eV, as in HSE06. That is also its band gap.", "The transition across r²SCAN's least direct gap, at Γ, is forbidden or nearly so: its Kane energy 2|p|²/m is under 0.01 eV. The first transition at that point whose mean Kane energy is 1 eV or more lies 0.11 eV higher.", "The polarisations' onsets lie close together: their spread, from where one reaches 1 per μm to where all do, is 0.04 eV.", "Up to 13 eV, the mean ε₂, smoothed by 0.1 eV, has peaks of 2.8 at 8.7 eV and 3.8 at 10.5 eV.", "Spin–orbit coupling, which is left out, narrows the band gap by 0.06 eV, and may move the onsets by as much."]}, "run_times": {"this_property": ["HSE06 single point with band energies (16 atoms, 16 k-points, bands at 2 k-points): 10 s on 16 vCPUs (Intel Xeon).", "r²SCAN single point with independent-particle optics (16 atoms, 75 k-points, 93 bands, k·p interpolation between the k-points): 18 s on 4 vCPUs (Intel Xeon).", "r²SCAN single point with independent-particle optics (16 atoms, 75 k-points, 1 k-point for the optics, 36 empty bands): 8 s on 4 vCPUs (Intel Xeon).", "Together these used 4.4 vCPU-minutes."]}}